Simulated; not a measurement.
{"formula": "HoMn2", "space_group": "Fd-3m", "property": "optical response and colour of a metal", "method": {"name": "r²SCAN", "program": "our DFT code", "known_error": "In our tests on 21 metals, its reflectance near 633 nm missed the measured one by 4 percentage points in the median, but by 19 to 28 in copper, TiN and AuAl₂, and in an earlier test by 38 in VN."}, "notes": ["The spectrum is that of independent particles, without local fields or spin–orbit coupling. The free electrons' damping isn't calculated, but taken as 0.1 eV. The transitions between bands are smeared by 0.1 eV, and their lifetimes, which would smooth peaks and dips, are left out.", "A reflectance is a flat surface's at normal incidence, and the colour is that of its mirror reflection in daylight. They and ε are means over polarisations. The film is free-standing and has that mean ε, and the sunlight is AM1.5G. The sphere is far smaller than the wavelength, and a value for a range is a mean over photon energy.", "These are the figures of the magnetic order that is given, and can change much with that order. The plasma energy and colour can be far off if the moments are false. Its magnetic order, with its orbitals, has less symmetry than the structure, and so adds to any difference between polarisations. Domains, or warmth, would average that part out. The 4f electrons of Ho are held in the core, so every transition from or to them is missing.", "The lowest plasmon is taken as the first energy at which ε₁ rises through zero with an ε₂ under 2, or under 5 if that zero is sharp. The strongest peak of energy loss can lie far higher. Over 8 eV ε₁ often grazes zero, so the plasmon can be many eV wide, and another zero could have counted. Its energy hasn't been tested against measurement.", "The remaining notes are on the crystal's structure and ground state.", "Ho is calculated as trivalent, with its 4f electrons held in the core, so their moment and levels are left out. Its PAW file is pslibrary's, regenerated with an added f projector that was set by agreement with VASP.", "r²SCAN can give a metal moments that are too large, or that the real one lacks, and can choose the wrong order.", "r²SCAN's large moments on Mn made several metals' volumes over 5% too large in our tests."], "caution": "The crystal's structure or ground state is in some doubt; see the notes after the results.", "values": {"unscreened_plasma_energy_of_free_electrons_eV": 1.36, "lowest_plasmon_eV": 14.1, "interband_onset_eV": null, "reflectance_percent": {"450 nm": 48, "550 nm": 49, "633 nm": 53, "650 nm": 54}, "permittivity_at_633_nm": {"ε1": -2.6, "ε2": 16}, "interband_ε2": {"0.5 eV": 41, "0.75 eV": 39, "1 eV": 35, "1.25 eV": 33, "1.5 eV": 31, "2 eV": 15, "3 eV": 11, "5 eV": 6.5}, "plasmonic_quality_−ε1/ε2_at_633_nm": 0.16, "colour_CIELAB": {"L*": 75, "a*": 3, "b*": 1, "C*": 3}, "sunlight_absorbed_by_an_opaque_piece_percent": 45, "daylight_through_a_10_nm_film_percent": 31, "width_of_hyperbolic_range_eV": null, "absorption_of_a_small_sphere_in_water_um2_per_um3": {"400 to 700 nm": 19, "700 to 1350 nm": 4.9}, "mean_interband_ε2_from_800_to_2500_nm": 35}, "structure": {"origin_choice": 2, "cell": {"a": 7.783}, "sites": [["Ho", "8a", 0.125, 0.125, 0.125], ["Mn", "16d", 0.5, 0.5, 0.5]], "relaxed_in": "r²SCAN", "starting_structure": "a measured one from the Crystallography Open Database"}, "ground_state": {"method": "r²SCAN", "program": "our DFT code", "energy_above_hull_meV_per_atom": 0, "magnetic_order_without_4f_moments": "antiferromagnetic"}, "notes_on_the_results": {"notes": ["The mean ε₁ first rises through zero at 0.39 eV, but with an ε₂ of 58 that is too damped to count as a plasmon. The lowest zero that is sharp, or has little loss, is the plasmon at 14.10 eV.", "The mean ε₂ of the transitions between bands is already over 1 at 0.3 eV, the lowest energy that is looked at, so no onset is given. A clear window, in which it stays under 1 just above the plasmon, is looked for only where the plasmon lies under 5 eV.", "The absorption of a small sphere of it in water has no strong, clear peak between 0.5 and 5 eV, but rises to 71 μm² per μm³ by 5 eV. The sphere's plasmon needs ε₁ near −3.5 and a small ε₂.", "From 3.39 eV to 3.75 eV, ε₁ is negative for one polarisation and positive for another, and that is the widest of several such stretches. But to count as hyperbolic it has to be larger in size than ε₂ in both, and no such range is 0.05 eV wide. Within that stretch it comes nearest at 3.52 eV, where ε is −1.3 + 8.4i along b and 0.73 + 8.9i along a.", "The order of its spins splits polarisations that the structure makes alike, so its contrast between polarisations and any hyperbolic range may owe something to that order, and aren't given as values.", "The remaining notes are on the crystal's structure and ground state.", "Its volume ends 14% larger than in the measured structure from which it began, which is beyond the usual error.", "In its magnetic order, a distortion strains the crystal by up to 0.8% and shifts atoms by up to 0.07 Å, which is averaged out in the structure that is given."]}, "run_times": {"this_property": ["Our DFT code, r²SCAN single point with independent-particle optics (12 atoms, 392 k-points, 128 empty bands, spin-polarised): 54 min on 16 vCPUs (AMD EPYC)."]}}